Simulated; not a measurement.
{"formula": "CaRh3Cu2", "space_group": "P6/mmm", "property": "altermagnetism and spin splitting", "method": {"name": "r²SCAN", "program": "dft", "known_error": "Its classing of a given order agreed with a second analysis for all 137 antiferromagnets in our tests, so it is as sure as the calculated order and structure."}, "notes": ["The remaining notes are on the crystal's structure and ground state.", "r²SCAN can give a metal moments that are too large, or that the real one lacks, and can choose the wrong order."], "caution": "The crystal's structure or ground state is in some doubt; see the notes after the results.", "structure": {"cell": {"a": 5.216, "c": 4.089}, "sites": [["Ca", "1a", 0, 0, 0], ["Rh", "3g", 0.5, 0, 0.5], ["Cu", "2c", "1/3", "2/3", 0]], "relaxed_in": "r²SCAN", "starting_structure": "a calculated one from the Alexandria database"}, "values": {"is_altermagnet": false, "largest_spin_moment_within_a_sphere_μB": 0.48}, "ground_state": {"method": "r²SCAN", "program": "dft", "energy_above_hull_meV_per_atom": 85, "magnetic_order": "antiferromagnetic"}, "notes_on_the_results": {"notes": ["In the calculated order, spins are parallel out to 2.61 Å, and opposed in all of the Rh–Rh pairs at 4.09 Å and in none at 4.52 Å. The real crystal's pattern can be another.", "It isn't an altermagnet, since a translation takes one spin's atoms to the other's, which makes the two spins' bands the same at every k-point. None of the orders that were searched is one.", "The remaining notes are on the crystal's structure and ground state.", "The ground state leaves out spin–orbit coupling, which is strong on Rh, and can change or remove the moments, and with them the order and any gap."]}}